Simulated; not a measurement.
{"material": "HfW₂ on GaN(0001)", "family": "contacts to nitride semiconductors", "design": {"semiconductor": "GaN", "face": "(0001)", "contact": "HfW2"}, "name": "HfW₂ on GaN(0001)", "semiconductor": "GaN", "semiconductor_face": "(0001)", "contact": "HfW2", "contact_structure": "relaxed from COD 1538989", "contact_space_group": "Fd-3m", "spin": "none, so any magnetic order is left out", "terminating_element": null, "segregated_element": null, "method": "Periodic cells of alternating semiconductor and contact, each with two interfaces and its own orientation of the contact, which takes the strain. The learned potential PET-MAD chose each cell's endings and arrangement. Our DFT code then relaxed all but the semiconductor's middle in r²SCAN (PAW, 480 eV). A barrier joins r²SCAN's Fermi level to the bulk's HSE06 band edges through the electrostatic potential in that middle, with spin–orbit coupling in the valence edge. It is the named face's, and the interface energy is the mean of that face's and the opposite one's. The interface energy is against the bulk semiconductor and the strained contact, whose strain energy is the learned potential's, at the chemical potentials given, which are in the middle of any range that is left free, and against the pure element for any added atoms. That with no reservoir has each cell at the potentials that favour it least, of those that the two crystals allow. A relaxation has settled once its forces are under 0.12 eV/Å and the next step promises under 0.03 eV, or once they are under 0.35 eV/Å and two steps have gained under 0.03 eV.", "check_against_measurements": {"summary": "This method failed its comparison with measurements on such contacts. Against published electron barriers of 13 contacts on GaN and AlN, it was 1.16 eV off (root mean square), though studies of n-type and p-type layers differ by more than that among themselves. Within one study, the difference between two contacts was 1.00 eV off, which is worse than the 0.42 eV of predicting none. AlGaN₂, BN, most compounds and interface energies are unchecked. That comparison came before the search was made to favour stoichiometric faces, and a rerun of most of its cases was still worse than predicting none. The calculated gaps of GaN and AlN are 3.15 and 5.61 eV, against a measured 3.43 (Liu et al., MRS Proceedings) and 6.02 (Physical Review B 82, 075208, 2010). So these values are this method's, and aren't known to be a real contact's.", "properties": {}}, "notes": ["on this polar face the barrier is rough, as the potential's slope in the semiconductor's middle is followed in a straight line to the face", "every interface is clean and at 0 K; the search lets the outer 3 to 4 Å of each crystal mix, which for a reactive metal can take up most or all of the contact, as that may be only 11 Å thick", "the search is short and can miss the lowest arrangement, and the barriers have no image lowering or band bending", "the k-mesh is shifted to leave out the zone's centre, so states at a band's very edge aren't sampled; a negative barrier means that the Fermi level lies in the band, and its size is rough", "VASP supplied the band edges' small steps from the k-mesh to the true extrema, and the spin–orbit shift", "in choosing the cells, any more or less N than a stoichiometric face has was priced at whichever end of the semiconductor's range of chemical potentials favours it least", "the search could add or remove outer atoms, so the element that meets the contact needn't be the one that usually ends this face"], "caution": "Some of these results are doubtful; see the notes after them.", "electron_barrier_eV": 0.51, "hole_barrier_eV": 2.64, "hse06_band_gap_eV": 3.15, "interface_energy_J_per_m2": -1.04, "interface_energy_with_no_reservoir_J_per_m2": -0.06, "values_are": "means over the cells", "cells_without_a_result": 0, "barrier_standard_error_eV": 0.27, "barrier_standard_error_is": "from the 0.27 eV by which such a contact's cells usually scatter", "chemical_potentials_against_the_elements_eV": {"Ga": -0.65, "N": -0.65, "Hf": -0.25, "W": -0.12}, "cells": [{"contact_face": "(111)", "contact_strains_percent": [2.9, 2.9], "area_angstrom2": 26.4, "formula": "Ga23Hf9N27W13", "electron_barrier_eV": 0.51, "hole_barrier_eV": 2.64, "interface_energy_J_per_m2": -1.04, "rough_electron_barrier_at_the_opposite_face_eV": 1.09, "k_mesh": [6, 6, 1], "largest_force_eV_per_angstrom": 0.106, "relaxation_settled": true, "thickest_mixed_layer_angstrom": 2.7, "contact_atoms": 22, "contact_atoms_over_3.6_angstrom_from_the_semiconductors": 9, "structure_from_the_learned_potential": {"lattice_angstrom": [[0.0, 5.523, 0.0], [-4.783, -2.761, 0.0], [-2.425, -2.506, 37.068]], "species": ["W", "W", "W", "Hf", "N", "W", "Hf", "N", "N", "Hf", "Ga", "Ga", "N", "N", "N", "Ga", "Ga", "Ga", "N", "N", "N", "Ga", "Ga", "Ga", "N", "N", "N", "Ga", "Ga", "Ga", "N", "N", "N", "Ga", "Ga", "Ga", "N", "N", "N", "Ga", "Ga", "Ga", "N", "N", "N", "Ga", "Ga", "Ga", "N", "N", "Ga", "Ga", "Ga", "N", "N", "N", "N", "Hf", "W", "Hf", "W", "W", "W", "Hf", "W", "Hf", "W", "W", "W", "Hf", "W", "Hf"], "cartesian_positions_angstrom": [[-4.011, 1.616, -15.211], [-1.592, 2.924, -15.203], [-1.561, 0.189, -15.149], [-3.909, -1.057, -13.592], [-2.107, -0.06, -13.098], [-2.317, 1.851, -12.907], [-0.5, 4.404, -12.438], [-0.61, 2.354, -12.034], [-3.61, 2.988, -11.888], [-4.51, -1.261, -10.395], [-3.349, 1.364, -10.014], [-1.622, -0.666, -9.932], [-4.766, -0.934, -8.222], [-3.199, 1.849, -8.104], [-1.592, -0.907, -8.001], [-1.57, 2.742, -7.507], [-4.774, -2.742, -7.435], [-3.214, -0.014, -7.421], [-3.198, 0.001, -5.494], [0.009, 0.006, -5.501], [-1.587, 2.751, -5.539], [-0.006, 1.842, -4.854], [-1.591, -0.929, -4.873], [-3.179, 1.846, -4.861], [0.0, 1.841, -2.917], [-1.594, -0.92, -2.917], [-3.188, 1.841, -2.917], [-3.188, 0.0, -2.277], [0.0, 0.0, -2.277], [-1.594, 2.761, -2.277], [-3.188, 0.0, -0.32], [0.0, 0.0, -0.32], [-1.594, 2.761, -0.32], [0.0, 1.841, 0.32], [-1.594, -0.92, 0.32], [-3.188, 1.841, 0.32], [0.0, 1.841, 2.277], [-1.594, -0.92, 2.277], [-3.188, 1.841, 2.277], [-3.188, 0.0, 2.917], [0.0, 0.0, 2.917], [-1.594, 2.761, 2.917], [-3.183, -0.005, 4.884], [-0.009, -0.004, 4.884], [-1.595, 2.767, 4.884], [-0.0, 1.841, 5.488], [-1.595, -0.922, 5.525], [-3.19, 1.841, 5.48], [-3.192, 1.84, 7.436], [-0.003, 1.84, 7.447], [-3.225, 0.028, 8.075], [-1.606, 2.717, 8.076], [-4.743, 2.775, 8.076], [-1.597, -0.921, 7.545], [-1.597, 2.615, 10.04], [-3.314, 0.067, 10.04], [-4.662, 2.828, 10.043], [-1.597, 4.597, 10.744], [-4.782, -0.923, 10.945], [-3.19, 1.838, 11.47], [-3.197, -0.961, 13.257], [-0.771, 3.227, 13.26], [-0.832, 0.476, 13.26], [-3.194, 1.833, 14.838], [-1.6, 4.595, 15.4], [-0.006, 1.832, 15.926], [-2.397, 3.214, 17.56], [-0.004, 4.596, 17.562], [-2.396, 0.448, 17.556], [-0.009, 1.835, 19.185], [-3.195, 1.834, 19.706], [-1.588, 4.601, 20.276]]}, "structure_relaxed_in_r2scan": {"lattice_angstrom": [[0.0, 5.523, 0.0], [-4.783, -2.761, 0.0], [-2.397, -2.618, 37.038]], "species": ["W", "W", "W", "Hf", "N", "W", "Hf", "N", "N", "Hf", "Ga", "Ga", "N", "N", "N", "Ga", "Ga", "Ga", "N", "N", "N", "Ga", "Ga", "Ga", "N", "N", "N", "Ga", "Ga", "Ga", "N", "N", "N", "Ga", "Ga", "Ga", "N", "N", "N", "Ga", "Ga", "Ga", "N", "N", "N", "Ga", "Ga", "Ga", "N", "N", "Ga", "Ga", "Ga", "N", "N", "N", "N", "Hf", "W", "Hf", "W", "W", "W", "Hf", "W", "Hf", "W", "W", "W", "Hf", "W", "Hf"], "cartesian_positions_angstrom": [[-4.026, 1.744, -15.233], [-1.608, 3.052, -15.249], [-1.585, 0.324, -15.156], [-3.924, -0.959, -13.607], [-2.113, 0.032, -13.13], [-2.383, 1.944, -12.91], [-0.515, 4.462, -12.489], [-0.68, 2.433, -12.03], [-3.684, 3.145, -11.97], [-4.595, -1.238, -10.429], [-3.229, 1.41, -10.02], [-1.679, -0.775, -9.937], [-4.77, -0.972, -8.212], [-3.191, 1.797, -8.072], [-1.584, -0.944, -7.992], [-1.57, 2.707, -7.506], [-4.768, -2.777, -7.449], [-3.214, -0.055, -7.434], [-3.195, -0.019, -5.488], [0.012, -0.007, -5.493], [-1.582, 2.736, -5.524], [-0.003, 1.827, -4.861], [-1.587, -0.942, -4.885], [-3.178, 1.83, -4.875], [0.0, 1.841, -2.917], [-1.594, -0.92, -2.917], [-3.188, 1.841, -2.917], [-3.188, 0.0, -2.277], [0.0, 0.0, -2.277], [-1.594, 2.761, -2.277], [-3.188, 0.0, -0.32], [0.0, 0.0, -0.32], [-1.594, 2.761, -0.32], [0.0, 1.841, 0.32], [-1.594, -0.92, 0.32], [-3.188, 1.841, 0.32], [0.0, 1.841, 2.277], [-1.594, -0.92, 2.277], [-3.188, 1.841, 2.277], [-3.188, 0.0, 2.917], [0.0, 0.0, 2.917], [-1.594, 2.761, 2.917], [-3.184, -0.004, 4.871], [-0.009, -0.003, 4.871], [-1.596, 2.769, 4.871], [-0.002, 1.841, 5.497], [-1.596, -0.92, 5.535], [-3.191, 1.841, 5.489], [-3.193, 1.842, 7.428], [-0.004, 1.842, 7.437], [-3.228, 0.03, 8.102], [-1.606, 2.717, 8.1], [-4.744, 2.778, 8.101], [-1.599, -0.919, 7.522], [-1.614, 2.619, 10.042], [-3.314, 0.084, 10.045], [-4.659, 2.822, 10.042], [-1.604, 4.604, 10.741], [-4.795, -0.92, 10.965], [-3.199, 1.841, 11.456], [-3.202, -0.952, 13.259], [-0.766, 3.231, 13.255], [-0.827, 0.488, 13.254], [-3.191, 1.842, 14.846], [-1.595, 4.605, 15.415], [-0.005, 1.838, 15.934], [-2.398, 3.226, 17.541], [-0.004, 4.604, 17.533], [-2.398, 0.464, 17.531], [0.001, 1.844, 19.149], [-3.202, 1.859, 19.666], [-1.58, 4.618, 20.22]]}}], "notes_on_the_results": {"notes": ["in cell 1 the two interfaces together hold much more N than the semiconductor's formula gives, as the search could add and remove atoms; a real contact with less N to draw on could have another barrier", "in its cell the two crystals have mixed, so the interface isn't abrupt: the barrier there is that of the mixed layer found, and not of the contact's own crystal and face, and the interface energy includes the heat of that reaction, as far as this thin cell and short search let it go", "the search could add or remove atoms at the chemical potentials given, as if from a reservoir, and the interface energy includes what that gained; had the two crystals been their only source, with pure elements left over, the same cells would give −0.06 J/m², or less if those elements reacted in turn"]}, "run_times": ["structure search with the learned potential PET-MAD (72 atoms): 423 s on 16 vCPUs (Intel Xeon).", "r²SCAN relaxation in our DFT code (72 atoms): 197 s on 16 vCPUs (Intel Xeon).", "r²SCAN single point in our DFT code (72 atoms): 468 s on 16 vCPUs (Intel Xeon)."]}